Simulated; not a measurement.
{"formula": "FeCo", "space_group": "P2_1/m", "property": "electric field gradients and quadrupole couplings", "method": {"name": "r²SCAN", "program": "dft", "known_error": "In our tests on 74 crystals, none a known magnet or with a U, 83 quadrupole couplings lay typically 10% from the measured ones, but small ones can be far off, and in four salts with nearly degenerate d orbitals Fe's Mössbauer splittings were mostly 1.6 to 3 times too large."}, "notes": ["The gradients are for atoms at rest. Vzz is the tensor's principal value of largest size. A coupling is the size of eQVzz/h, for the isotope's tabulated quadrupole moment Q (Stone, IAEA, INDC(NDS)-0833, 2021). A site's number counts its element's sites in the structure's order.", "The gradients are those of the magnetic state, whose order, uneven filling of the orbitals or slight distortion can give a site a gradient or an asymmetry that the structure's symmetry forbids. Where it makes a site's atoms differ, the largest is given. An NQR line leaves out the hyperfine field of that order, which would split it.", "The remaining notes are on the crystal's structure and ground state.", "r²SCAN puts the magnetic metals Cr, Fe and Co too low in energy beside many of their compounds, so one that has been made can seem unstable, most of all where that element is among its competing phases.", "r²SCAN can give a metal moments that are too large, or that the real one lacks, and can choose the wrong order."], "caution": "Some of these results are doubtful; see the notes after them.", "values": {"sites": {"Fe1": {"Vzz_1e21_V_per_m2": -0.99, "asymmetry": 0.83}, "Fe2": {"Vzz_1e21_V_per_m2": 0.91, "asymmetry": 0.29}, "Co1": {"Vzz_1e21_V_per_m2": 0.79, "asymmetry": 0.18, "Vzz_axis": "along its bonds to Co and Fe", "isotope": "59Co", "quadrupole_coupling_size_MHz": 8.0, "highest_NQR_line_MHz": 1.71}, "Co2": {"Vzz_1e21_V_per_m2": 0.75, "asymmetry": 0.48, "Vzz_axis": "at 20° to its shortest bond (to Fe)", "isotope": "59Co", "quadrupole_coupling_size_MHz": 7.63, "highest_NQR_line_MHz": 1.6}}}, "structure": {"cell": {"a": 4.708, "b": 4.004, "c": 4.905, "beta": 100.05}, "sites": [["Fe", "2e", 0.125, 0.25, 0.1851], ["Fe", "2e", 0.6327, 0.25, 0.4377], ["Co", "2e", 0.1268, 0.25, 0.6869], ["Co", "2e", 0.6278, 0.25, 0.9374]], "relaxed_in": "r²SCAN", "starting_structure": "a calculated one from the Alexandria database"}, "ground_state": {"method": "r²SCAN", "program": "dft", "energy_above_hull_meV_per_atom": 55, "magnetic_order": "ferromagnetic"}, "notes_on_the_results": {"notes": ["By Löwdin's projections, Co1's d orbitals hold 7.77 electrons, and dxy + dx²−y² − (dxz + dyz)/2 − dz² is +0.03, with z along the axis of Vzz; Co2's d orbitals hold 7.74 electrons, and dxy + dx²−y² − (dxz + dyz)/2 − dz² is +0.03, with z along the axis of Vzz. These counts move charge from anions to cations, so they compare only between sites with like neighbours, and to about 0.03 electron. A positive imbalance makes Vzz more positive, but uneven p orbitals, which aren't counted, often outweigh it.", "At Fe1 and Fe2, a coarser mesh of k-points may change the gradient by up to a quarter, or by 0.04 × 10²¹ V/m² where it is small.", "Where the asymmetry is near 1, Vzz's sign and axis say little.", "The remaining notes are on the crystal's structure and ground state.", "The crystal lies 55 meV per atom above another structure of this formula, a measured one (COD 9004229) in space group Pm-3m."]}, "run_times": {"this_property": ["r²SCAN single point with electric field gradients, 2 runs (8 atoms, spin-polarised): 80 s (2,016 k-points) and 6.0 min (4,290 k-points) on 16 vCPUs.", "r²SCAN single point (8 atoms, 924 k-points, spin-polarised): 65 s on 16 vCPUs (Intel Xeon).", "Together these used 2.2 vCPU-hours."]}}